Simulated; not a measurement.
{"formula": "BaPb3O4", "space_group": "P-62c", "property": "electric field gradients and quadrupole couplings", "method": {"name": "r²SCAN", "program": "dft", "known_error": "In our tests on 74 crystals, 83 quadrupole couplings of various elements lay typically 10% from the measured ones, and within 25% four times in five, though small ones can be far off."}, "notes": ["The gradients are for atoms at rest. Vzz is the tensor's principal value of largest size. A coupling is the size of eQVzz/h, for the isotope's tabulated quadrupole moment Q (Stone, IAEA, INDC(NDS)-0833, 2021). A site's number counts its element's sites in the structure's order.", "Spin–orbit coupling is left out, which can move the gradients at and beside Pb. In our tests it moved some heavy elements' by next to nothing, and Bi's in Bi₂Se₃ by over half.", "We haven't compared a gradient at Pb with measurement, so the known error doesn't cover it.", "The remaining notes are on the crystal's structure and ground state.", "The gap in r²SCAN is typically 20 to 30% too narrow, by our tests."], "caution": "Some of these results are doubtful; see the notes after them.", "values": {"sites": {"Ba": {"Vzz_1e21_V_per_m2": -5.19, "asymmetry": 0.0, "isotope": "137Ba", "quadrupole_coupling_size_MHz": 29.6, "highest_NQR_line_MHz": 14.8}, "Pb": {"Vzz_1e21_V_per_m2": -45.4, "asymmetry": 0.43}, "O1": {"Vzz_1e21_V_per_m2": -6.43, "asymmetry": 0.0, "Vzz_axis": "along c", "isotope": "17O", "quadrupole_coupling_size_MHz": 3.98, "highest_NQR_line_MHz": 1.19}, "O2": {"Vzz_1e21_V_per_m2": -4.25, "asymmetry": 0.91, "Vzz_axis": "at 87° to its shortest bond (to Pb)", "isotope": "17O", "quadrupole_coupling_size_MHz": 2.63, "highest_NQR_line_MHz": 0.706}}}, "structure": {"cell": {"a": 7.892, "c": 6.233}, "sites": [["Ba", "2c", "1/3", "2/3", 0.25], ["Pb", "6h", 0.3458, 0.1653, 0.25], ["O", "2d", "2/3", "1/3", 0.25], ["O", "6g", 0.3959, 0, 0]], "relaxed_in": "r²SCAN", "starting_structure": "a calculated one from the Materials Project"}, "ground_state": {"method": "r²SCAN", "program": "dft", "energy_above_hull_meV_per_atom": 0, "magnetic_order": "none"}, "notes_on_the_results": {"notes": ["By Löwdin's projections, O1's p orbital along the axis of Vzz holds 1.79 electrons, and the two across it 1.59 each on average; O2's p orbital along the axis of Vzz holds 1.75 electrons, and the two across it 1.62 each on average. These counts move charge from anions to cations, so they compare only between sites with like neighbours, and to about 0.03 electron. In our tests such counts followed large changes of a gradient, but not always those of about 10%.", "Where the asymmetry is near 1, Vzz's sign and axis say little."]}, "run_times": {"this_property": ["r²SCAN single point with electric field gradients (16 atoms, 150 k-points): 43 s on 4 vCPUs (Intel Xeon).", "r²SCAN single point (16 atoms, 150 k-points): 50 s on 4 vCPUs (Intel Xeon).", "Together these used 6.2 vCPU-minutes."]}}